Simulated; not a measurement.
{"formula": "Pd2AuGa", "space_group": "P4/mmm", "property": "relaxed structure and formation energy", "method": {"name": "r²SCAN", "program": "dft", "known_error": "On alloys and other crystals with few anions or none in our tests, it missed measured formation enthalpies by 0.05 eV per atom and volumes by 1.5% on average. Its competing phases and elements may have used any of our builds. Put on one zero, their energies agreed within 0.13 meV per atom in nine of ten, but about one magnetic run in fifty ended in another state."}, "notes": ["A learned potential took the relaxation's first steps, and DFT finished it. No distortion of lower symmetry was looked for, except any that an order of spins or orbitals brings, so the crystal may be unstable against one.", "The values with spin–orbit coupling rest on a further run, with no atom moved. All the others leave it out.", "The hull is built from a list of measured and predicted phases of these elements, in the same method. Most of those were relaxed by a learned potential and then loosely by DFT, which in a few left the potential's cell as it was.", "In our tests the cohesive energies of 22 transition metals missed by 0.4 eV per atom on average, and a compound carries its elements' errors in proportion.", "The states at the Fermi level are averaged over about 0.1 eV.", "The formation energy is relative to fcc Pd (ferromagnetic in r²SCAN, unlike the real metal; the moments lower that metal by about 10 meV per Pd atom), fcc Au and α-Ga."], "values": {"formation_energy_eV_per_atom": -0.434, "energy_above_hull_meV_per_atom": 50, "cohesive_energy_eV_per_atom": 4.05, "band_gap_eV": 0.0, "states_at_fermi_level_per_eV_per_atom": 0.13, "unenhanced_sommerfeld_coefficient_mJ_per_K2_per_mol_of_atoms": 0.3, "density_g_per_cm3": 12.98, "volume_Å3_per_atom": 15.34, "magnetic_order": "none", "formation_energy_with_spin_orbit_eV_per_atom": -0.439, "band_gap_with_spin_orbit_eV": 0.0, "states_at_fermi_level_with_spin_orbit_per_eV_per_atom": 0.14, "dimensions_of_bonding": 3, "is_polar": false, "nearest_neighbours_Å": {"Pd–Au": 2.77, "Pd–Ga": 2.77}, "neighbours": {"Pd": "4 Au at 2.77 Å, 4 Ga at 2.77 Å and 4 Pd at 2.84 Å [cuboctahedron]", "Au": "8 Pd at 2.77 Å and 4 Ga at 2.84 Å [cuboctahedron]", "Ga": "8 Pd at 2.77 Å and 4 Au at 2.84 Å [cuboctahedron]"}, "shortest_distances_of_other_pairs_Å": {"Au–Au": 3.8, "Ga–Ga": 3.8}, "lowest_mixture_of_other_formulas": [{"formula": "Pd2Ga", "space_group": "Pnma", "share_of_atoms": 0.75, "formation_energy_eV_per_atom": -0.645, "structure_is_from": "the Materials Project"}, {"formula": "Au", "share_of_atoms": 0.25}], "energy_above_that_mixture_meV_per_atom": 50}, "structure": {"cell": {"a": 4.019, "c": 3.799}, "sites": [["Pd", "2e", 0, 0.5, 0.5], ["Au", "1a", 0, 0, 0], ["Ga", "1c", 0.5, 0.5, 0]], "relaxed_in": "r²SCAN", "before_relaxation": {"source": "a calculated one from the Alexandria database", "space_group": "P4/mmm", "cell": {"a": 4.066, "c": 3.83}, "sites": [["Pd", "2e", 0, 0.5, 0.5], ["Au", "1a", 0, 0, 0], ["Ga", "1c", 0.5, 0.5, 0]]}}, "notes_on_the_results": {"notes": ["Another structure of this formula, one built by analogy with a form of Pd₂AuIn, in space group Fm-3m, lies 55 meV per atom above the crystal.", "No lower state came from starting with parallel spins.", "Its electrons could fill whole bands, but these overlap the next by at least 1.26 eV."]}, "run_times": {"relaxation_and_ground_state": ["The learned potential PET-MAD, first guess at the structure, which DFT may not use (4 atoms): 10 s on 4 vCPUs (Intel Xeon).", "r²SCAN single point, 4 runs (4 atoms): from 3 s (128 k-points, spin-polarised) to 5 s (500 k-points, spin-polarised, light settings) on 4 vCPUs (AMD EPYC), summing to 17 s.", "r²SCAN relaxation (4 atoms, 588 k-points, 6 steps): 6 s on 4 vCPUs (AMD EPYC).", "r²SCAN relaxation (4 atoms, 3,528 k-points, 6 steps): 6 s on 16 vCPUs (AMD EPYC).", "r²SCAN single point with band energies (4 atoms, 686 k-points, bands at 295 k-points): 9 s on 4 vCPUs (AMD EPYC).", "r²SCAN single point with density of states (4 atoms, 2,304 k-points): 14 s on 4 vCPUs (AMD EPYC).", "r²SCAN+SOC single point with density of states (4 atoms, 2,304 k-points): 15 s on 16 vCPUs (Intel Xeon).", "Together these used 9.3 vCPU-minutes."]}}